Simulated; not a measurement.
{"formula": "Bi2SnSe4", "space_group": "R-3m", "property": "refractive index and optical absorption", "method": {"name": "r²SCAN+rVV10 by independent particles, moved to HSE06's gap, without excitons, local fields, phonons or spin–orbit coupling", "program": "dft", "known_error": "In our test on PbTe, whose gap spin–orbit coupling nearly closes, this method falsely made it a solar cell of 28% efficiency."}, "notes": ["Local fields would lower the index and the absorption most for light polarised perpendicular to its layers. In our tests on four layered semiconductors, that index less the one within the layers was 0.2 to 0.6 too high, so a large birefringence may be half the real one, and a small one many times too small or of the wrong sign. If p, d or f levels of Bi form a band edge, spin–orbit coupling mixes them, which can brighten a weak or forbidden transition, though not one that parity forbids, and can shrink the spread between polarisations.", "The onsets share the error of HSE06's gap. In our tests on 56 compounds of Tl, Pb or Bi, HSE06 without spin–orbit coupling missed the measured gap by 0.5 eV on average, and was usually too wide.", "Coordinates of k are in the reciprocal axes of the conventional cell.", "The remaining notes are on the crystal's structure and ground state.", "The ground state's two gaps alone don't show whether spin–orbit coupling has inverted the bands.", "Without spin–orbit coupling, the gap in r²SCAN+rVV10 of a compound of Pb, Bi or Po can be far wider than the real one, as it is in PbTe and Bi₂Te₃.", "With spin–orbit coupling a gap in r²SCAN+rVV10 is usually too narrow, unless the bands are inverted, so it needn't be nearer the real one than the gap without."], "caution": "Some of these results are doubtful; see the notes after them.", "structure": {"cell": {"a": 4.168, "c": 39.7}, "sites": [["Bi", "6c", 0, 0, 0.4265], ["Sn", "3a", 0, 0, 0], ["Se", "6c", 0, 0, 0.1318], ["Se", "6c", 0, 0, 0.2892]], "relaxed_in": "r²SCAN+rVV10", "starting_structure": "a calculated one, made by putting other elements into a structure from the Materials Project or the Crystallography Open Database and relaxing it with the learned potential PET-OMat"}, "values": {"refractive_index_at_long_wavelengths": 4.45, "electronic_permittivity": 19.8, "refractive_index_at_589_nm": 5.48, "refractive_index_at_589_nm_by_polarisation": {"across c": 5.64, "along c": 5.25}, "birefringence_at_long_wavelengths": 0.168, "birefringence_at_589_nm": 0.394, "abbe_number": null, "onset_of_direct_absorption_at_1_per_μm_eV": 1.13, "onset_above_band_gap_eV": 0.4, "onset_of_direct_absorption_at_10_per_μm_eV": 1.46, "direct_absorption_at_589_nm_per_μm": 43, "efficiency_of_an_ideal_solar_cell_0.5_μm_thick_by_direct_absorption_percent": 19.4}, "ground_state": {"method": "r²SCAN+rVV10", "program": "dft", "energy_above_hull_meV_per_atom": 10, "magnetic_order": "none"}, "notes_on_the_results": {"notes": ["Spin–orbit coupling takes much of HSE06's gap, so this spectrum, which lacks it, may be far from the real one.", "Every transition is moved up by 0.16 eV, which makes the least direct gap 0.74 eV, as in HSE06. That is also its band gap.", "The transition across r²SCAN+rVV10's least direct gap, at the zone-boundary point k = (0, 0, 1.5), is weak: its Kane energy 2|p|²/m is 0.49 eV, as a mean over polarisations (0.00 across c and 1.5 along c). The first transition at that point whose mean Kane energy is 1 eV or more lies 1.07 eV higher.", "Direct absorption that is under 1 per μm, but can still matter in a thick piece, begins at the least direct gap of 0.74 eV.", "Some polarisation reaches 1 per μm at 1.03 eV, and at 1.15 eV all of them do, a spread of 0.12 eV. By axis, it is first reached at 1.15 eV across c and 1.03 eV along c.", "Up to 8 eV, the mean ε₂, smoothed, has a peak of 37 at 2.8 eV.", "Light of 589 nm lies above the direct gap, so the index there is the real part of a complex one, which we haven't tested and which can change fast with the wavelength. The mean index doesn't rise from 656 nm to 486, where it is 5.81 and 5.34, so it has no Abbe number.", "Sunlight (AM1.5G) offers 58.5 mA/cm² above the band gap of 0.74 eV, of which a film 500 nm thick on a mirror, with no reflection at its front, absorbs 46.6. With only the radiative loss of a perfect absorber with that gap, a film's efficiency would be 19.4%.", "Spin–orbit coupling, which is left out, narrows the least direct gap by 0.55 eV, and may move the onsets by as much. A solar cell's efficiency could be far from this one.", "Spin–orbit coupling may invert these bands, which would make this spectrum's edge false."]}, "run_times": {"this_property": ["HSE06 single point with band energies (7 atoms, 100 k-points, bands at 6 k-points): 25 s on 16 vCPUs (AMD EPYC).", "r²SCAN+rVV10 single point with independent-particle optics, 2 runs (7 atoms, 196 k-points): 23 s (1 k-point for the optics, 12 empty bands) and 3.9 min (36 empty bands) on 4 vCPUs (AMD EPYC).", "Together these used 24 vCPU-minutes."]}}